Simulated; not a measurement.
{"formula": "Ga2Te3", "space_group": "I4_1md", "property": "spin–orbit splittings at the band edges", "method": {"name": "r²SCAN with spin–orbit coupling", "program": "dft", "known_error": "In our tests on 11 semiconductors with no atom heavier than tellurium, r²SCAN's split-off energies were typically 5% under the measured ones (in Carrier and Wei, arXiv:cond-mat/0403409), while its gaps are usually too narrow, and its spin splittings have had only one test against measurement (Sakano et al., arXiv:1205.3005)."}, "notes": ["The bands, and so the gap, were made self-consistent with spin–orbit coupling, with no atom moved.", "Coordinates of k are in the reciprocal axes of the conventional cell.", "The remaining notes are on the crystal's structure and ground state.", "The gap in r²SCAN+rVV10 is typically 20 to 30% too narrow, by our tests.", "With spin–orbit coupling a gap in r²SCAN+rVV10 is usually too narrow, so it needn't be nearer the real one than the gap without."], "caution": "Some of these results are doubtful; see the notes after them.", "values": {"r²SCAN_gap_without_the_coupling_eV": 1.24, "r²SCAN_gap_with_the_coupling_eV": 1.04, "valence_top_at": "Γ", "conduction_bottom_at": "zone-boundary point k = (0.5, 0, 0.5)", "valence_spin_splitting_meV": 0, "valence_spin_splitting_coefficient_α_eV_Å": "under 0.05", "conduction_spin_splitting_meV": 0, "conduction_spin_splitting_coefficient_α_eV_Å": 0.17}, "measured": ["Measured on Ga2Te3 (F-43m): band gap 1.1 eV (298 K).", "Measured on Ga2Te3 (defect zincblende, F-43m): band gap 1.35 eV."], "structure": {"cell": {"a": 7.691, "c": 11.708}, "sites": [["Ga", "8b", 0, 0.2319, 0], ["Te", "4a", 0, 0, 0.6173], ["Te", "8b", 0, 0.2449, 0.2236]], "relaxed_in": "r²SCAN+rVV10", "starting_structure": "a calculated one from the Alexandria database"}, "ground_state": {"method": "r²SCAN+rVV10", "program": "dft", "energy_above_hull_meV_per_atom": 32, "magnetic_order": "none"}, "notes_on_the_results": {"notes": ["Without the coupling, the valence edge at Γ has three levels within 589 meV. With it, the second pair of levels there lies 187 meV lower than the first, and the third 976 meV lower. The closest fit to one threefold level has a split-off energy of 679 meV. That doesn't count as a value, since levels so far apart may be unrelated, and fit by chance.", "Without the coupling, the conduction edge isn't a threefold level that lies clear of the other bands, so it gets no split-off energy.", "Spins at the valence edge: the band's two branches lie within 1 meV of each other. Near Γ they have no splitting that is linear in k, or one with a coefficient under 0.05 eV Å. The fit gives about 0.020, which is too small to be resolved here.", "Spins at the conduction edge: the band's two branches lie within 1 meV of each other. Near the zone-boundary point k = (0.5, 0, 0.5) they part by 2αk, with a linear coefficient α of 0.17 eV Å along [0 1 0], 0.10 roughly along [3 0 2], and next to nothing at right angles to both. The spins circle round the point at right angles to k, in Rashba's pattern. Their component along any one axis makes up at most 77% of their squared length, with each direction of k weighted by its splitting squared. The points that are equivalent to it, or nearly, have other axes, and over them all the share is 54%. Rashba's pattern makes up 91% of the spins' squared length, with the same weights.", "The remaining notes are on the crystal's structure and ground state.", "The crystal lies 32 meV per atom above another structure of this formula, one from the Materials Project in space group Cc."]}, "run_times": {"this_property": ["r²SCAN single point, 2 runs (10 atoms): 10 s (3×3×3 k-mesh) and 19 s (5×5×5 k-mesh) on 4 vCPUs (AMD EPYC).", "r²SCAN single point with band energies, 4 runs (10 atoms, 3×3×3 k-mesh): from 14 s (bands at 8 k-points) to 21 s (bands at 29 k-points) on 4 vCPUs (AMD EPYC), summing to 66 s.", "r²SCAN+SOC single point with band energies (10 atoms, 3×3×3 k-mesh, with a search for the band edges over many further k-points): 58 s on 16 vCPUs (AMD EPYC).", "Together these used 22 vCPU-minutes."]}}